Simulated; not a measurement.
{"formula": "MoZnGa2", "space_group": "I4/mmm", "property": "relaxed structure and formation energy", "method": {"name": "r²SCAN", "program": "dft", "known_error": "On alloys and other crystals with few anions or none in our tests, it missed measured formation enthalpies by 0.05 eV per atom and volumes by 1.5% on average. Its competing phases and elements may have used any of our builds. Put on one zero, their energies agreed within 0.13 meV per atom in nine of ten, but about one magnetic run in fifty ended in another state."}, "notes": ["A learned potential took the relaxation's first steps, and DFT finished it. No distortion of lower symmetry was looked for, except any that an order of spins or orbitals brings, so the crystal may be unstable against one.", "The hull is built from a list of measured and predicted phases of these elements, in the same method. Most of those were relaxed by a learned potential and then loosely by DFT, which in a few left the potential's cell as it was.", "In our tests the cohesive energies of 22 transition metals missed by 0.4 eV per atom on average, and a compound carries its elements' errors in proportion.", "The states at the Fermi level are averaged over about 0.1 eV.", "The formation energy is relative to bcc Mo, hcp Zn and α-Ga.", "Our list of phases has no other structure of this formula, so none was compared."], "values": {"formation_energy_eV_per_atom": -0.157, "energy_above_hull_meV_per_atom": 2, "cohesive_energy_eV_per_atom": 3.35, "band_gap_eV": 0.0, "states_at_fermi_level_per_eV_per_atom": 0.09, "unenhanced_sommerfeld_coefficient_mJ_per_K2_per_mol_of_atoms": 0.21, "density_g_per_cm3": 8.57, "volume_Å3_per_atom": 14.57, "magnetic_order": "none", "dimensions_of_bonding": 3, "is_polar": false, "nearest_neighbours_Å": {"Ga–Ga": 2.64, "Mo–Zn": 2.64}, "neighbours": {"Mo": "4 Zn at 2.64 Å and 8 Ga at 2.80 Å [cuboctahedron]", "Zn": "4 Mo at 2.64 Å and 8 Ga at 2.80 Å [cuboctahedron]", "Ga": "4 Ga at 2.64 Å, 4 Mo at 2.80 Å and 4 Zn at 2.80 Å [cuboctahedron]"}, "shortest_distances_of_other_pairs_Å": {"Mo–Mo": 3.74, "Zn–Zn": 3.74}, "lowest_mixture_of_other_formulas": [{"formula": "MoGa2", "space_group": "Cmcm", "share_of_atoms": 0.542, "formation_energy_eV_per_atom": -0.184, "structure_is_from": "Alexandria"}, {"formula": "Mo2Zn9Ga3", "space_group": "P-3m1", "share_of_atoms": 0.389, "formation_energy_eV_per_atom": -0.121, "structure_is_from": "the Materials Project"}, {"formula": "MoGa4", "space_group": "Im-3m", "share_of_atoms": 0.069, "formation_energy_eV_per_atom": -0.175, "structure_is_by_analogy": true}], "energy_above_that_mixture_meV_per_atom": 2}, "structure": {"cell": {"a": 3.738, "c": 8.341}, "sites": [["Mo", "2a", 0, 0, 0], ["Zn", "2b", 0, 0, 0.5], ["Ga", "4d", 0, 0.5, 0.25]], "relaxed_in": "r²SCAN", "before_relaxation": {"source": "a guess, made by putting other elements into another crystal's structure, and relaxing or resizing it with learned potentials", "space_group": "I4/mmm", "cell": {"a": 3.714, "c": 8.41}, "sites": [["Mo", "2a", 0, 0, 0], ["Zn", "2b", 0, 0, 0.5], ["Ga", "4d", 0, 0.5, 0.25]]}}, "notes_on_the_results": {"notes": ["The relaxed crystal is itself among the listed phases, one built by analogy with a form of MoZnAl₂.", "No lower state came from starting with parallel spins.", "Its electrons could fill whole bands, but these overlap the next by at least 0.75 eV."]}, "run_times": {"relaxation_and_ground_state": ["The learned potential PET-MAD, first guess at the structure, which DFT may not use (4 atoms): 9 s on 4 vCPUs (Intel Xeon).", "r²SCAN single point, 4 runs (4 atoms): from 5 s (600 k-points, light settings) to 6 s (600 k-points, spin-polarised, light settings) on 4 vCPUs (AMD EPYC), summing to 23 s.", "r²SCAN relaxation (4 atoms, 600 k-points, 5 steps): 8 s on 4 vCPUs (AMD EPYC).", "r²SCAN relaxation (4 atoms, 3,888 k-points, 3 steps): 8 s on 16 vCPUs (AMD EPYC).", "r²SCAN single point with band energies (4 atoms, 864 k-points, bands at 336 k-points): 16 s on 4 vCPUs (AMD EPYC).", "Together these used 5.9 vCPU-minutes."]}}